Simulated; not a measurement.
{"property": "formation energy and charge levels of a defect in a 2D semiconductor or insulator", "host": "monolayer InSe (GaSe type)", "formula": "InSe", "defect": "Zr on a site of Se", "symbol": "Zr_Se", "series": ["Atoms on a site of Se, in monolayer InSe, with what is put in changing", "Monolayers with Zr on the site of an anion, with the host changing"], "method": "Plane-wave PAW DFT in our DFT code, on a free-standing monolayer that repeats only in its plane, with no symmetry and no vibrations. r²SCAN+rVV10 made 100 rough relaxations in a cell of 36 sites at one k-point, from different sites, remade bonds, random moves and net spins, and from the lowest neutral shapes among 120 relaxations in a learned potential. The search had no starts from the learned potential PET-MAD. In 3,051 other cases its starts gave a neutral form over 0.1 eV (4% of a typical gap) below the other first starts' in 1.0%, and such a form of another defect in 2.4%. That test covered only neutral states. r²SCAN+rVV10 relaxed the lowest few at each charge in the main cell of 144 sites at Γ, and HSE06, which has no dispersion here, relaxed the lowest few of those, and each charge's shape at the next. r²SCAN+rVV10 also tried HSE06's lowest. rev-vdW-DF2 relaxed only r²SCAN+rVV10's lowest, or failing that HSE06's. Each of these three functionals has its own lattice, which is held. Forces were brought under 0.025 eV/Å. The charges from −2 to +2 were tried. The screened hybrid is a single point on HSE06's structure. It is r²SCAN with a share of exact exchange that follows the sheet's calculated screening, from 14% at short range to 100% at long range. Spin–orbit coupling is only in the values that name it, which are single points with any moment along the normal. Each listed charge's lowest state in the main cell was tested by our DFT code's search for lower electronic states. A charged cell is corrected to a lone defect by our own form of the dielectric-slab correction (after Komsa and others, Phys. Rev. X 4, 031044), with r²SCAN+rVV10's static polarisabilities and the far atoms' potentials.", "lab_check_and_known_error": "This kind missed its lab check for levels, sites and ionisation energies, and passed it for the type of doping. The levels were measured by tunnelling in Mo and W dichalcogenides on substrates, while these sheets are free, and are themselves uncertain by 0.1 to 0.35 eV. With spin–orbit shifts added, HSE06's one-electron levels missed 21 measured depths by 0.30 eV on average (14% of the gap, against a mark of 10%), mostly by being shallower, and ordered 87% of clearly different pairs rightly. Its charge transition levels missed 12 by 0.29 eV (15%), the screened hybrid's by 0.27 (14%), and both ordered only 55% rightly. HSE06 had the measured type of doping in 24 of 26 cases, and the site, shape or spin in 10 of 14, some of them measured on thicker crystals, and two hosts' ionisation energies missed by 3% on average. Before doubtful measurements were set aside those were 25 of 29, 10 of 15 and, for three hosts, 6%. No formation energy was checked against a measurement. In r²SCAN+rVV10, and mostly in Mo and W dichalcogenides, a cell about twice as large moved formation energies and levels by 0.02 eV on average (under 1% of the mean energy or gap), though a shallow carrier's can move by 0.2. In that functional VASP repeated 49 formation energies to 0.02 eV on average (0.7% of their mean size), and 99 levels to under 0.01 eV (0.3% of the gap). In 59 cases from across this kind, a search with three times the starts found an HSE06 state that was over 0.1 eV lower (4% of a typical gap) at 10 of 195 charges, by up to 0.85 eV, though at none in a Mo or W dichalcogenide.", "definitions": "A defect counts as named while its guests stay near their sites and no other atom leaves its own by most of a bond. Other defects of the same atoms, such as swaps, weren't searched in full. Charge transition levels are thermodynamic, between the lowest shapes and spins found at each charge, and include the weakly screened energy of charging a sheet in vacuum. Of the band gaps, only the screened hybrid's and G₀W₀'s have that energy too, so a level just beyond another method's edge (a negative depth) can be inside a free sheet's gap. The screened hybrid's depths can be a few tenths of an eV too large, as its gap is mostly wider than G₀W₀'s and lacks spin–orbit coupling. A substrate or a dielectric would narrow the gap, and make donors and acceptors shallower. A carrier spreads over the cell if its mean weight on the outer half of the atoms is over 60% of that on all. A charge that is only such a carrier isn't counted, and a method that doesn't hold a charge has no value for its levels. A defect that is positive at mid-gap acts as a donor, and one that is negative as an acceptor, while a neutral one may still be a deep trap. There two charges are given where a level lies within 0.1 eV, and a neutral defect's spread carrier counts as given up. The screening length is 2π times the in-plane polarisability. One-electron levels are Kohn–Sham eigenvalues above that method's valence band, aligned by the far atoms with no charge correction. They're among the ten bands on either side of the last filled one, less those that spread over the cell. Without spin or spin–orbit coupling each holds two electrons. HSE06's solid reservoirs have r²SCAN+rVV10's cells, which are scaled to its own minimum unless they hold layers, chains or molecules. In a limit that is rich in one of the host's elements, the monolayer sets the other's, and no further compound is considered. A method in which the monolayer is unstable against its elements has no such limits. Heights count from the bent sheet, and nearest atoms are in Å from the defect's middle, with z along the normal. Moments are Hirshfeld's. A small v is a vacancy.", "notes": ["In HSE06 and r²SCAN+rVV10 neutral Zr_Se is metastable, since the same atoms are lower as another defect, which is described at the end. No barrier between them was calculated, and no other neutral value is of that form.", "At the charge +2 the atoms ended as another defect than HSE06's, or didn't settle, in rev-vdW-DF2, so those values are left out.", "At the charge +1 the atoms ended as another defect than HSE06's, or didn't settle, in rev-vdW-DF2, so those values are left out.", "At the charge -2, HSE06 didn't hold a further electron at the defect, though a run held it with the same atoms as another defect."], "host_values": {"lattice_constants_Å": {"HSE06": [4.039], "r²SCAN+rVV10": [4.007], "rev-vdW-DF2": [4.049]}, "bonds_in_HSE06_Å": {"In–Se": [2.65], "In–In": [2.8]}, "band_gap_eV": {"HSE06": 2.27, "screened hybrid": 3.18, "r²SCAN+rVV10": 2.07, "rev-vdW-DF2": 1.46, "r²SCAN+rVV10 with spin–orbit coupling": 2.05, "G₀W₀ from r²SCAN, on HSE06's structure": 3.02}, "valence_band_from_the_vacuum_eV": {"HSE06": -6.43, "screened hybrid": -6.95, "r²SCAN+rVV10": -6.27, "rev-vdW-DF2": -6.16, "r²SCAN+rVV10 with spin–orbit coupling": -6.24}, "static_screening_length_in_r²SCAN+rVV10_Å": 40.1, "carriers_trapped_by_the_perfect_sheet": {"about": "In the same cells and methods, the sheet with no defect was searched for a pair of holes or of electrons that traps itself, from joined atoms and broken bonds, and in HSE06 for a single carrier, from a few distortions. A positive depth means that they are lower trapped than in the band, and a negative one that the state is metastable. No barrier to trapping was calculated, and none of this was checked against a measurement.", "states": [{"carriers": "a hole", "structure_in_HSE06": "No bond is made or broken. The largest moment is 0.09 μB, on Se.", "transition": "(+1/0)", "above_the_valence_band_eV": {"HSE06": -0.24, "screened hybrid": 0.2}}, {"carriers": "two holes", "structure_in_HSE06": "One In lies 1.09 Å outwards from a site of In, with 3 Se at 2.52 Å. One In lies 1.09 Å outwards from a site of In, with 3 Se at 2.52 Å. Those two sites are 2.80 Å apart, one above the other.", "transition": "(+2/0)", "above_the_valence_band_eV": {"HSE06": -0.41, "screened hybrid": -0.05, "r²SCAN+rVV10": -0.74}}]}, "formation_energy_eV_per_formula_unit": {"HSE06": -1.29, "r²SCAN+rVV10": -1.2, "rev-vdW-DF2": -0.89}}, "formation_energy_when_neutral_eV": {"caution": "Some of these results are doubtful; see the notes after them.", "from hcp Zr and solid Se (P3_121)": {"HSE06": 4.07, "r²SCAN+rVV10": 4.04, "rev-vdW-DF2": 3.62}, "on the two limits": "They are lower bounds, since a guest's own compounds with the host's elements may form first, which can raise them by several eV.", "In-rich, with Zr from hcp Zr": {"HSE06": 2.78, "r²SCAN+rVV10": 2.84, "rev-vdW-DF2": 2.73}, "Se-rich, with Zr from hcp Zr": {"HSE06": 4.07, "r²SCAN+rVV10": 4.04, "rev-vdW-DF2": 3.62}, "notes_on_the_results": {"caution": ["At the charge 0 the same atoms were 1.1 eV lower as another defect, in HSE06, which isn't counted."]}}, "charge_with_the_Fermi_level_at_mid_gap": {"HSE06": "0", "screened hybrid": "0", "r²SCAN+rVV10": "0"}, "charges_stable_within_the_gap": {"HSE06": [1, 0, -1], "screened hybrid": [1, 0, -1]}, "charge_transition_levels": [{"transition": "(+2/+1)", "caution": "Some of these results are doubtful; see the notes after them.", "from_the_vacuum_eV": {"HSE06": -7.03, "screened hybrid": -7.14, "r²SCAN+rVV10": -7.01, "r²SCAN+rVV10 with spin–orbit coupling": -7.01}, "above_the_valence_band_eV": {"HSE06": -0.59, "screened hybrid": -0.19, "r²SCAN+rVV10": -0.74, "r²SCAN+rVV10 with spin–orbit coupling": -0.77}, "below_the_conduction_band_eV": {"HSE06": 2.86, "screened hybrid": 3.37, "r²SCAN+rVV10": 2.81, "r²SCAN+rVV10 with spin–orbit coupling": 2.82}, "notes_on_the_results": {"caution": ["In HSE06 and the screened hybrid the perfect sheet's own level for trapped holes is deeper than this one or within 0.2 eV of it, so in this step the defect holds them little better, if at all. At the charge +2 the same atoms were 0.5 eV lower as another defect, in HSE06, which isn't counted."]}}, {"transition": "(+1/0)", "caution": "Some of these results are doubtful; see the notes after them.", "from_the_vacuum_eV": {"HSE06": -5.52, "screened hybrid": -5.53, "r²SCAN+rVV10": -5.54, "r²SCAN+rVV10 with spin–orbit coupling": -5.54}, "above_the_valence_band_eV": {"HSE06": 0.92, "screened hybrid": 1.41, "r²SCAN+rVV10": 0.73, "r²SCAN+rVV10 with spin–orbit coupling": 0.7}, "below_the_conduction_band_eV": {"HSE06": 1.35, "screened hybrid": 1.76, "r²SCAN+rVV10": 1.34, "r²SCAN+rVV10 with spin–orbit coupling": 1.34}, "notes_on_the_results": {"caution": ["At the charge 0 the same atoms were 1.1 eV lower as another defect, in HSE06, which isn't counted."]}}, {"transition": "(0/-1)", "caution": "Some of these results are doubtful; see the notes after them.", "from_the_vacuum_eV": {"HSE06": -4.32, "screened hybrid": -4.42, "r²SCAN+rVV10": -4.35, "rev-vdW-DF2": -4.47, "r²SCAN+rVV10 with spin–orbit coupling": -4.34}, "above_the_valence_band_eV": {"HSE06": 2.12, "screened hybrid": 2.53, "r²SCAN+rVV10": 1.92, "rev-vdW-DF2": 1.69, "r²SCAN+rVV10 with spin–orbit coupling": 1.9}, "below_the_conduction_band_eV": {"HSE06": 0.15, "screened hybrid": 0.65, "r²SCAN+rVV10": 0.15, "rev-vdW-DF2": -0.23, "r²SCAN+rVV10 with spin–orbit coupling": 0.15}, "notes_on_the_results": {"caution": ["At the charge 0 the same atoms were 1.1 eV lower as another defect, in HSE06, which isn't counted."]}}], "agreement_of_the_methods": "HSE06, r²SCAN+rVV10 and rev-vdW-DF2 agree on the sign of the formation energy from the elements, and span 0.45 eV, or 11% of the largest. HSE06, screened hybrid and r²SCAN+rVV10 agree on its charge at mid-gap. From the vacuum, the 3 functionals' (+2/+1) levels span 0.13 eV, or 6% of HSE06's gap. From the vacuum, the 3 functionals' (+1/0) levels span 0.02 eV, or 1% of HSE06's gap. From the vacuum, the 4 functionals' (0/-1) levels span 0.15 eV, or 7% of HSE06's gap.", "states": [{"charge": 2, "method": "HSE06", "net_spin_μB": 2, "structure": "One Zr lies 0.67 Å outwards and 1.37 Å sideways from a site of Se, with 2 Se at 2.66 Å and 3 In at 2.89 and 3.31 (×2) Å. Around a taken site of Se, In–In has closed from 4.04 to 3.33 Å. The sheet bends by 0.3 Å across the cell.", "largest_moments_μB": ["Zr 1.29", "In 0.16", "In 0.08", "In 0.08", "Se 0.07", "Se 0.07"], "Bader_charges_e": ["Zr +1.29"], "one_electron_levels_in_the_gap_eV": {"HSE06": ["1.35: up, empty, 61% on Zr, 21% on Se, 18% on In", "1.81: up, empty, 61% on Zr, 20% on In, 19% on Se", "1.86: up, empty, 52% on Zr, 26% on In, 22% on Se", "2.09: up, empty, 48% on In, 27% on Zr, 25% on Se", "2.20: up, empty, 48% on Se, 46% on In, 6% on Zr", "0.07: down, filled, 61% on Se, 36% on In", "1.16: down, empty, 44% on In, 31% on Zr, 25% on Se", "1.40: down, empty, 46% on In, 28% on Se, 26% on Zr", "1.76: down, empty, 51% on Zr, 25% on Se, 24% on In", "2.12: down, empty, 45% on Se, 36% on In, 20% on Zr"], "r²SCAN+rVV10 with spin–orbit coupling": ["0.06: filled", "0.71: empty", "0.85: empty", "1.04: empty", "1.30: empty", "1.36: empty", "1.46: empty", "1.74 (×2): empty", "1.90 (×2): empty", "1.94: empty", "2.04: empty"]}, "charge_correction_eV": 2.86, "nearest_atoms": ["Zr -0.59 0.34 3.02", "In 2.23 0.63 1.32", "In 0.57 -2.25 1.32", "Se -1.28 2.84 2.40", "Se -3.10 -0.31 2.40", "In -1.59 0.92 0.37", "Se 2.49 -3.69 2.52", "Se 4.44 -0.31 2.52", "Se 2.55 3.03 2.53", "Se -1.35 -3.72 2.53"]}, {"charge": 1, "method": "HSE06", "net_spin_μB": 1, "structure": "One Zr lies 0.49 Å beyond the sheet's outer plane of atoms, with 2 Se at 2.61 Å and 3 In at 2.90 (×2) and 3.50 Å. A site of Se is empty, and around it In–In is 3.26 (×2) and 4.02 Å, against 4.04 Å in the perfect sheet. Of the host's atoms, these have drawn together: In–In from 4.04 to 3.26 Å (×2). The sheet bends by 0.1 Å across the cell.", "largest_moments_μB": ["Zr 0.79"], "Bader_charges_e": ["Zr +1.34"], "one_electron_levels_in_the_gap_eV": {"HSE06": ["0.05: up, filled, 55% on Se, 34% on In, 12% on Zr", "0.29 (×2): up, filled, 38% on Zr, 34% on In, 29% on Se", "1.87: up, empty, 56% on Zr, 22% on In, 22% on Se", "0.14: down, filled, 54% on Se, 41% on In, 5% on Zr", "0.43: down, filled, 44% on In, 31% on Se, 25% on Zr", "1.75: down, empty, 45% on In, 29% on Zr, 27% on Se"], "r²SCAN+rVV10 with spin–orbit coupling": ["0.07: filled", "0.14: filled", "0.27 (×2): filled", "0.38: filled", "1.32 (×2): empty", "1.77: empty", "1.83: empty"]}, "charge_correction_eV": 0.73, "nearest_atoms": ["Zr 0.72 -0.42 3.02", "In -2.28 1.32 1.44", "Se 1.21 -2.94 2.62", "Se 3.15 0.43 2.62", "In -1.08 -1.70 1.14", "In 0.93 1.78 1.14", "In 3.35 -1.93 1.28", "Se -2.60 3.76 2.57", "Se -4.55 0.37 2.57"], "next_states_found": [{"higher_by_eV": {"HSE06": 0.22}, "net_spin_μB": 1, "structure": "One Zr lies 0.59 Å beyond the sheet's outer plane of atoms, with 2 Se at 2.61 Å and 3 In at 2.71 and 3.30 (×2) Å. A site of Se is empty, and around it In–In is 3.28 and 3.46 (×2) Å, against 4.04 Å in the perfect sheet. Of the host's atoms, these have drawn apart: In–Se from 2.65 to 3.24 Å and In–Se from 2.65 to 3.25 Å. The sheet bends by 0.3 Å across the cell."}, {"higher_by_eV": {"HSE06": 0.34}, "net_spin_μB": 3, "structure": "One Zr lies 0.54 Å outwards and 1.34 Å sideways from a site of Se, with 2 Se at 2.75 Å and 4 In at 2.97 (×2), 3.36 and 3.75 Å. Around a taken site of Se, In–In has closed from 4.04 to 3.41 Å and In–In has closed from 4.04 to 3.42 Å. The sheet bends by 0.2 Å across the cell."}]}, {"charge": 0, "method": "HSE06", "net_spin_μB": 0, "structure": "One Zr lies 0.49 Å beyond the sheet's outer plane of atoms, in a hollow, with 2 Se at 2.71 Å and 4 In at 2.84 (×2), 3.17 and 3.67 Å. A site of Se is empty, and around it In–In is 3.29 (×2) and 3.84 Å, against 4.04 Å in the perfect sheet. The sheet bends by 0.2 Å across the cell.", "Bader_charges_e": ["Zr +1.29"], "one_electron_levels_in_the_gap_eV": {"HSE06": ["0.09: filled, 66% on Se, 34% on In", "0.35: filled, 53% on Se, 42% on In, 5% on Zr", "0.52: filled, 40% on In, 31% on Zr, 29% on Se", "0.70: filled, 40% on In, 35% on Zr, 25% on Se", "2.23: empty, 36% on Se, 32% on In, 32% on Zr"], "r²SCAN+rVV10 with spin–orbit coupling": ["0.08 (×2): filled", "0.33 (×2): filled", "0.54 (×2): filled", "0.70 (×2): filled", "1.77 (×2): empty"]}, "nearest_atoms": ["Zr 0.61 -0.35 2.96", "In -1.97 1.14 1.88", "Se 3.23 0.29 2.66", "Se 1.36 -2.94 2.66", "In -0.77 -1.77 0.93", "In 1.15 1.55 0.92", "In 3.43 -1.98 1.27", "Se -2.52 3.76 2.64", "Se -4.52 0.30 2.64", "Se 1.43 3.75 2.47", "Se -2.53 -3.11 2.47"], "next_states_found": [{"higher_by_eV": {"HSE06": 0.03}, "net_spin_μB": 0, "structure": "One Zr lies 0.56 Å beyond the sheet's outer plane of atoms, with 2 Se at 2.66 Å and 3 In at 2.69 and 3.12 (×2) Å. A site of Se is empty, and around it In–In is 3.29 (×2) and 3.40 Å, against 4.04 Å in the perfect sheet. Of the host's atoms, these have drawn apart: In–Se from 2.65 to 3.33 Å and In–Se from 2.65 to 3.34 Å. The sheet bends by 0.2 Å across the cell."}, {"higher_by_eV": {"HSE06": 0.16}, "net_spin_μB": 2, "structure": "One Zr lies 0.45 Å beyond the sheet's outer plane of atoms, in a hollow, with 2 Se at 2.74 Å and 4 In at 2.87 (×2), 3.28 and 3.62 Å. A site of Se is empty, and around it In–In is 3.22 (×2) and 4.20 Å, against 4.04 Å in the perfect sheet. Of the host's atoms, these have drawn together: In–In from 4.04 to 3.22 Å (×2). The sheet bends by 0.2 Å across the cell."}]}, {"charge": -1, "method": "HSE06", "net_spin_μB": 1, "structure": "One In lies 0.81 Å outwards and 0.82 Å sideways from a site of In, with 2 Se at 2.83 Å, 1 Zr at 3.13 Å and 3 In at 3.15 and 3.30 (×2) Å. One Zr lies 0.51 Å beyond the sheet's outer plane of atoms, in a hollow, with 2 Se at 2.75 Å and 4 In at 2.83 (×2), 3.13 and 3.53 Å. A site of Se is empty, and around it In–In is 3.75 Å, against 4.04 Å in the perfect sheet. Those two sites are 2.65 Å apart. The sheet bends by 0.2 Å across the cell.", "largest_moments_μB": ["Zr 0.86"], "Bader_charges_e": ["In +0.36", "Zr +1.17"], "one_electron_levels_in_the_gap_eV": {"HSE06": ["0.15: up, filled, 65% on Se, 35% on In", "0.51: up, filled, 51% on Se, 44% on In, 5% on Zr", "0.76: up, filled, 44% on In, 28% on Se, 28% on Zr", "0.96: up, filled, 45% on In, 28% on Zr, 27% on Se", "1.35: up, filled, 68% on Zr, 17% on Se, 15% on In", "0.15: down, filled, 65% on Se, 35% on In", "0.55: down, filled, 50% on Se, 46% on In", "0.90: down, filled, 46% on In, 29% on Se, 25% on Zr", "1.14: down, filled, 49% on In, 29% on Se, 22% on Zr"], "r²SCAN+rVV10 with spin–orbit coupling": ["0.15 (×2): filled", "0.49: filled", "0.52: filled", "0.76: filled", "0.88: filled", "0.96: filled", "1.09: filled", "1.44: filled"]}, "charge_correction_eV": 0.64, "nearest_atoms": ["In 1.30 0.75 2.17", "Zr -1.30 -0.75 3.04", "In 1.78 1.03 -0.93", "Se 1.91 3.46 2.70", "Se 3.95 -0.08 2.70", "In 0.12 -2.10 1.00", "In -1.76 1.16 1.00", "Se -2.01 -3.39 2.76", "Se -3.94 -0.05 2.76", "In -3.98 -2.30 1.35", "In 5.94 1.13 1.49", "In 3.95 4.58 1.49", "Se 1.94 -3.51 2.50", "Se -2.07 3.44 2.50", "In 4.01 -2.34 1.37", "In -0.02 4.64 1.37"], "next_states_found": [{"higher_by_eV": {"HSE06": 0.05}, "net_spin_μB": 1, "structure": "One Zr lies 0.59 Å beyond the sheet's outer plane of atoms, with 3 In at 2.68 and 3.08 (×2) Å and 2 Se at 2.71 Å. A site of Se is empty, and around it In–In is 3.30 and 3.32 (×2) Å, against 4.04 Å in the perfect sheet. Of the host's atoms, these have drawn apart: In–Se from 2.65 to 3.40 Å (×2). The sheet bends by 0.2 Å across the cell."}]}], "lowest_neutral_shapes_of_the_search": [{"method": "r²SCAN+rVV10, roughly, in the small cell", "above_the_lowest_eV": 0.0, "net_spin_μB": 0, "structure": "One Zr lies 0.63 Å beyond the sheet's outer plane of atoms, in a hollow, with 2 Se at 2.62 and 2.72 Å and 3 In at 2.72, 3.05 and 3.13 Å. A site of Se is empty, and around it In–In is 3.26, 3.31 and 3.45 Å, against 4.01 Å in the perfect sheet. Of the host's atoms, these have drawn together: In–In from 4.01 to 3.26 Å. Of the host's atoms, these have drawn apart: In–Se from 2.64 to 3.39 Å. The sheet bends by 0.2 Å across the cell."}, {"method": "r²SCAN+rVV10, roughly, in the small cell", "above_the_lowest_eV": 0.05, "net_spin_μB": 0, "structure": "One Zr lies 0.57 Å beyond the sheet's outer plane of atoms, in a hollow, with 2 Se at 2.64 and 2.75 Å and 4 In at 2.84, 2.87, 3.15 and 3.69 Å. A site of Se is empty, and around it In–In is 3.21, 3.24 and 3.76 Å, against 4.01 Å in the perfect sheet. Of the host's atoms, these have drawn together: In–In from 4.01 to 3.21 Å and In–In from 4.01 to 3.24 Å."}, {"method": "r²SCAN+rVV10, roughly, in the small cell", "above_the_lowest_eV": 0.52, "net_spin_μB": 2, "structure": "One In lies 0.83 Å inwards and 0.70 Å sideways from a site of In, with 2 In at 2.75 and 3.12 Å, 1 Zr at 2.78 Å and 1 Se at 2.80 Å. From it, that site's other neighbours are 1 Se at 3.71 Å. One Zr lies 0.42 Å beyond the sheet's outer plane of atoms, with 2 Se at 2.63 and 2.90 Å and 3 In at 2.78, 3.02 and 3.26 Å. A site of Se is empty, and around it In–In is 3.15 Å, against 4.01 Å in the perfect sheet. Those two sites are 2.64 Å apart. Of the host's atoms, these have drawn together: In–In from 4.01 to 3.15 Å."}, {"method": "r²SCAN+rVV10, roughly, in the small cell", "above_the_lowest_eV": 0.55, "net_spin_μB": 2, "structure": "One Zr lies 0.67 Å beyond the sheet's outer plane of atoms, in a hollow, with 3 In at 2.71 and 3.21 (×2) Å and 2 Se at 2.73 Å. A site of Se is empty, and around it In–In is 3.16 and 3.46 (×2) Å, against 4.01 Å in the perfect sheet. Of the host's atoms, these have drawn together: In–In from 4.01 to 3.16 Å. The sheet bends by 0.2 Å across the cell."}], "the_same_neutral_atoms_as_another_defect": {"lower_by_eV": {"HSE06": 1.14, "r²SCAN+rVV10": 0.92}, "method": "HSE06", "net_spin_μB": 0, "structure": "One Zr lies 0.12 Å from the sheet's middle plane, in line with a site of Se along the normal, with 1 Se at 2.84 Å and 6 In at 2.84 (×3) and 2.90 (×3) Å. A site of Se is empty, and around it In–In is 3.70 Å, against 4.04 Å in the perfect sheet. Of the host's atoms, these have drawn apart: In–In from 2.80 to 3.42 Å (×3)."}, "run_times": ["r²SCAN+rVV10 single point in our DFT code (36 atoms): 12 s on 4 vCPUs (AMD EPYC).", "r²SCAN+rVV10 rough relaxations of the search, up to eight in turn, in our DFT code, 23 runs (36 atoms): 80 to 4,454 s each on 4 vCPUs (AMD EPYC 9755).", "relaxations with a learned potential, and not DFT (36 atoms): 3 s on one shared H100.", "r²SCAN+rVV10 single point in our DFT code, 6 runs (144 atoms): 79 to 499 s each on 16 vCPUs (AMD EPYC, AMD EPYC 9755).", "r²SCAN+rVV10 relaxation in our DFT code, 18 runs (144 atoms): 247 to 1,410 s each on 16 vCPUs (AMD EPYC 9755, Intel Xeon 6975P-C).", "HSE06 single point in our DFT code (144 atoms): 15 s on one H200.", "HSE06 relaxation in our DFT code, 23 runs (144 atoms): 16 to 53 s each on one H100.", "r²SCAN+rVV10 relaxation in our DFT code, in which at least one calculation stopped for want of memory (144 atoms): 1,000 s on 16 vCPUs (AMD EPYC 9755).", "r²SCAN+rVV10 relaxation in our DFT code (144 atoms): 25 s on one H100.", "r²SCAN+rVV10 search for a lower electronic state in our DFT code, in which at least one calculation stopped for want of memory, 3 runs (144 atoms): 696 to 730 s each on 16 vCPUs (AMD EPYC 9755).", "r²SCAN+rVV10 search for a lower electronic state in our DFT code, 3 runs (144 atoms): 25 to 41 s each on one H100.", "HSE06 search for a lower electronic state in our DFT code, 7 runs (144 atoms): 59 to 85 s each on one H100.", "r²SCAN+rVV10 search for a lower electronic state in our DFT code, 4 runs (144 atoms): 959 to 1,836 s each on 16 vCPUs (AMD EPYC 9755).", "screened hybrid single point in our DFT code (144 atoms): 53 s on one H200.", "screened hybrid single point with a search for a lower electronic state in our DFT code, 4 runs (144 atoms): 93 to 250 s each on one H100.", "rev-vdW-DF2 single point in our DFT code (144 atoms): 48 s on 16 vCPUs (AMD EPYC).", "rev-vdW-DF2 relaxation with a search for a lower electronic state in our DFT code, 4 runs (144 atoms): 292 to 1,014 s each on 16 vCPUs (AMD EPYC 9755).", "r²SCAN+rVV10 spin–orbit single point in our DFT code (144 atoms): 18 s on one H200.", "r²SCAN+rVV10 spin–orbit single point with a search for a lower electronic state in our DFT code, 4 runs (144 atoms): 29 to 81 s each on one H100."]}